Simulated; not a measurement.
{"formula": "BaLa2ZnO5", "space_group": "I4/mcm", "property": "relaxed structure and ground state", "method": {"name": "PBE+D3", "program": "dft", "in_general": "The crystal is relaxed with density functional theory in a plane-wave PAW code, using PBE+D3, with spin. That is PBE, a GGA functional, with the D3(BJ) correction for dispersion forces. DFT starts from a learned potential's guess (PET-MAD or PET-OMat) where that lies near the starting structure, and from the starting structure too where the guess goes far. A few collinear magnetic orders are tried wherever a moment survives, and the relaxation keeps the starting symmetry unless such an order lowers it. All this is at 0 K, for perfectly ordered crystals, without zero-point energy, spin–orbit coupling or a Hubbard U."}, "values": {"volume_Å3_per_atom": 15.26, "density_g_per_cm3": 6.78, "formation_energy_eV_per_atom": -2.877, "band_gap_eV": 3.16, "least_direct_gap_eV": 3.42, "magnetic_order": "none"}, "structure": {"cell": {"a": 6.881, "c": 11.6}, "sites": [["Ba", "4a", 0, 0, 0.25], ["La", "8h", 0.1746, 0.6746, 0], ["Zn", "4b", 0, 0.5, 0.25], ["O", "4c", 0, 0, 0], ["O", "16l", 0.1468, 0.6468, 0.3662]], "relaxed_in": "PBE+D3", "starting_structure": "a measured one from the Crystallography Open Database", "before_relaxation": {"space_group": "I4/mcm", "cell": {"a": 6.91, "c": 11.598}, "sites": [["Ba", "4a", 0, 0, 0.25], ["La", "8h", 0.1737, 0.6737, 0], ["Zn", "4b", 0, 0.5, 0.25], ["O", "4c", 0, 0, 0], ["O", "16l", 0.1452, 0.6452, 0.3643]]}}, "measured": ["Measured at an unlisted temperature: a = 6.910 Å and c = 11.598 Å (Kaduk et al., Journal of Research of the National Institute of Standards and Technology, 1999; COD 6000290). The relaxed volume is 0.8% smaller. In the measured cell, the relaxed fractional coordinates put every atom within 0.03 Å of its measured place."], "notes_on_the_results": {"notes": ["Relaxed BaLa₂ZnO₅: space group I4/mcm, 18 atoms in the primitive cell, 15.26 Å³ per atom, 6.78 g/cm³", "Neighbours: Ba has 10 O (2 at 2.90 and 8 at 2.96 Å). La has 8 O (2 at 2.33, 2 at 2.54 and 4 at 2.71 Å). Zn has 4 O at 1.96 Å [ZnO₄ tetrahedron, angles 93 to 118°]. O1 has 4 La at 2.54 Å and 2 Ba at 2.90 Å. O2 has 1 Zn at 1.96 Å, 3 La (1 at 2.33 and 2 at 2.71 Å) and 2 Ba at 2.96 Å. The shortest La–Zn distance is 3.36 Å, La–La 3.40 Å, Ba–Zn 3.44 Å and Ba–La 3.86 Å.", "Formation energy: −2.877 eV per atom, from bcc Ba (space group Im-3m), double hcp La (space group P6_3/mmc), hcp Zn (space group P6_3/mmc) and O₂ molecules.", "Magnetism: no moments survive from a start with parallel spins.", "Band gap (PBE+D3): 3.16 eV, indirect, from Γ to the zone-boundary point k = (0, 0, 1). The least direct gap is 3.42 eV, at the zone-boundary point k = (0, 0, 1). Here k is in the reciprocal axes of the conventional cell."]}, "run_times": {"this_calculation": ["PBE+D3 single point, 2 runs (18 atoms): 8 s (32 k-points, spin-polarised) and 13 s (144 k-points) on 4 vCPUs.", "PBE+D3 relaxation (18 atoms, 32 k-points, 5 steps): 12 s on 4 vCPUs (Intel Xeon).", "PBE+D3 single point with band energies, 2 runs (18 atoms, 32 k-points): 8 s (bands at 12 k-points) and 13 s (bands at 42 k-points) on 4 vCPUs.", "s-dftd3, D3 dispersion energies at several volumes (18 atoms): 2 s on 4 vCPUs (AMD EPYC).", "Together these used 3.7 vCPU-minutes."]}}